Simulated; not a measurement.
{"formula": "YSc5Zn6", "space_group": "Immm", "property": "Bader charges", "method": {"name": "r²SCAN, with Bader's analysis of the density", "program": "our DFT code", "known_error": "In our tests on over 100 crystals, our DFT code's and VASP's mean charges of an element differed by 0.01 e in the median, and by about 0.3 e at most, in perchlorates, where our DFT code's match a calculation with all the electrons."}, "notes": ["Sites are numbered by element in the order of the structure's list, and are given only where an element's atoms differ by 0.05 e or more.", "A Bader charge is not an oxidation state: in a salt it's usually smaller, and in an alloy it also counts how the atoms share the space.", "Our own script averages the atoms' charges, and gives any maximum of the density on a bond between two like atoms of a non-metal or metalloid to those atoms.", "Electrons between the atoms, as in an electride, count as an atom's unless the density has a maximum there."], "values": {"mean_charges_e": {"Y": 1.47, "Sc": 1.45, "Zn": -1.45}, "charges_of_unlike_sites_e": {"Zn1": -1.49, "Zn2": -1.43}, "mean_basin_volumes_Å3": {"Y": 16.6, "Sc": 12.5, "Zn": 25.1}}, "structure": {"cell": {"a": 4.763, "b": 6.752, "c": 14.296}, "sites": [["Y", "2a", 0, 0, 0], ["Sc", "2d", 0.5, 0, 0.5], ["Sc", "4i", 0, 0, 0.3309], ["Sc", "4j", 0.5, 0, 0.1643], ["Zn", "4h", 0, 0.2285, 0.5], ["Zn", "8l", 0, 0.2613, 0.171]], "relaxed_in": "r²SCAN", "starting_structure": "a calculated one from the Alexandria database"}, "ground_state": {"method": "r²SCAN", "program": "our DFT code", "energy_above_hull_meV_per_atom": 11, "magnetic_order": "none"}, "run_times": {"this_property": ["Our DFT code, r²SCAN single point with Bader charges (12 atoms, 432 k-points): 15 s on 16 vCPUs (AMD EPYC)."]}}